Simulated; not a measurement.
{"formula": "Ba2LaCu3O6", "space_group": "P4/mmm", "property": "a calculation that gave no result", "of": {"calculation": "magnetocrystalline anisotropy", "settings": {"functional": "r2SCAN", "self-consistent": false}}, "method": {"name": "magnetocrystalline anisotropy, for the crystal as relaxed in r²SCAN+U (U = 3 eV on Cu)", "program": "dft"}, "notes": ["The remaining notes are on the crystal's structure and ground state.", "In our tests on ten oxides and oxychlorides of divalent Cu, the gap in r²SCAN with a U missed measured ones by 0.4 eV on average, and was from 1.0 too narrow to 0.4 too wide.", "r²SCAN+U can choose the wrong magnetic order, or give one to a crystal that really has none."], "structure": {"cell": {"a": 3.917, "c": 11.947}, "sites": [["Ba", "2g", 0, 0, 0.3097], ["La", "1a", 0, 0, 0], ["Cu", "1d", 0.5, 0.5, 0.5], ["Cu", "2h", 0.5, 0.5, 0.1515], ["O", "2h", 0.5, 0.5, 0.3485], ["O", "4i", 0, 0.5, 0.1325]], "relaxed_in": "r²SCAN+U (U = 3 eV on Cu)", "starting_structure": "a calculated one from the Materials Project"}, "ground_state": {"method": "r²SCAN+U", "program": "dft", "energy_above_hull_meV_per_atom": 0, "magnetic_order": "antiferromagnetic"}, "notes_on_the_results": {"notes": ["The anisotropy is not settled, since the spins' response to spin–orbit coupling could not be solved in second variation. Self-consistent runs, which don't need that response, weren't made."]}, "run_times": {"this_calculation": ["r²SCAN single point with force-theorem magnetic anisotropy, stopped by an error (24 atoms, 75 k-points, spin-polarised): 51 s on 16 vCPUs (AMD EPYC).", "r²SCAN single point (24 atoms, 75 k-points, spin-polarised): 1.7 min on 4 vCPUs (AMD EPYC).", "pymatgen, Ewald sums of magnetic dipoles: 1 s on 4 vCPUs (AMD EPYC).", "Together these used 20 vCPU-minutes."]}}